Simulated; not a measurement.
{"formula": "Ga5As2PS3", "space_group": "Pmm2", "property": "large polarons", "method": {"name": "r²SCAN, by Fröhlich's model and Feynman's solution of it, from the band masses, the Born charges and the vibrations at Γ", "program": "dft", "known_error": "In our tests on six simple semiconductors and halides, the electrons' coupling lay within 20% of the value that follows from measurements in five (listed by Devreese, arXiv:cond-mat/0004497) and was half of it in CuCl (whose measured phonon we took from memory), and holes, edges of d or f bands and compounds of Pb, Bi or Po weren't tested."}, "notes": ["Spin–orbit coupling is left out. Where an edge is made of the levels of As, other than s levels, it can change that carrier's mass severalfold, and the other values change with the mass.", "Masses are in electron masses, at the polar phonons' energy from each band edge, and α is the Fröhlich coupling. The model leaves out short-range forces, which can trap a carrier whatever its α.", "Here k is in the reciprocal vectors of the cell that is given.", "The remaining notes are on the crystal's structure and ground state.", "The gap in r²SCAN is typically 20 to 30% too narrow, by our tests."], "values": {"electron_frohlich_coupling": 0.336, "electron_polaron_binding_meV": 11, "electron_polaron_mass_m_e": 0.19, "hole_frohlich_coupling": null, "hole_polaron_binding_meV": null, "hole_polaron_mass_m_e": null, "mean_longitudinal_polar_phonon_meV": 34}, "structure": {"cell": {"a": 3.853, "b": 11.556, "c": 5.521}, "sites": [["Ga", "1a", 0, 0, 0], ["Ga", "2g", 0, 0.3448, 0.0127], ["Ga", "2h", 0.5, 0.1686, 0.4881], ["As", "2g", 0, 0.174, 0.7508], ["P", "1c", 0.5, 0, 0.2465], ["S", "1b", 0, 0.5, 0.7801], ["S", "2h", 0.5, 0.3373, 0.2628]], "relaxed_in": "r²SCAN", "starting_structure": "a calculated one, made by putting other elements into a structure from the Materials Project or the Crystallography Open Database and relaxing it with the learned potential PET-OMat"}, "ground_state": {"method": "r²SCAN", "program": "dft", "energy_above_hull_meV_per_atom": 17, "magnetic_order": "none"}, "notes_on_the_results": {"notes": ["ε∞ is 7.61 and ε₀ is 10.8, and 1/ε∞ − 1/ε₀, as a mean over directions, is 0.0383. The longitudinal polar modes that screen most lie between 11 and 53 meV. One mean stands for them only roughly.", "Electrons, at Γ: the conductivity mass is 0.18, and α uses ⟨√m⟩² = 0.18. Summed over the polar modes, α is 0.34, and with a mean phonon of 34 meV the length √(ħ/2mω) is 24.8 Å. The polaron is bound by 11.5 meV, and its mass is 0.19. Another valley at the zone-boundary point k = (0, 0.5, 0.5), 0.06 eV further from the gap, is left out.", "Holes, at the zone-boundary point k = (0, 0.5, 0): the conductivity mass is 0.35, and α uses ⟨√m⟩² = 0.48. Summed over the polar modes, α is 0.52, and with a mean phonon of 35 meV the length √(ħ/2mω) is 15.0 Å. The polaron is bound by 18.4 meV, and its mass is 0.41. With the band's anisotropy, the coupling is taken to add to the polaron's mass as α = 0.87 would in a round band. By direction and band, the masses run from about 0.13 to 3.1 or more, so one mass stands for them only roughly. None of these numbers for the holes counts as a value, since in r²SCAN another valley at a point near k = (0, 0, 0.1), or a flat stretch of the band, lies within 0.05 eV of their edge, and the model leaves that out."]}, "run_times": {"this_property": ["r²SCAN DFPT Γ-point phonons, permittivity and Born charges with their ground state (11 atoms, 64 k-points, 512-point k-mesh for the density and further k-points of its own for the field's response): 95 s on 16 vCPUs (AMD EPYC).", "r²SCAN single point with band energies, 8 runs (11 atoms, 32 k-points): from 10 s (bands at 2 k-points) to 28 s (bands at 56 k-points) on 4 vCPUs (AMD EPYC), summing to 2.1 min.", "Together these used 34 vCPU-minutes."]}}